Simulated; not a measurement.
{"formula": "Mg2B2O5", "space_group": "P2_1/c", "property": "refractive index and optical absorption", "method": {"name": "r²SCAN by independent particles, moved to HSE06's gap, without excitons, local fields, phonons or spin–orbit coupling", "program": "dft", "known_error": "In our tests on 54 crystals with direct gaps over 1.2 eV, it missed the refractive index measured below the gap by 3% on average, while Abbe numbers were about a quarter too high, and absorption near the edge was often only half the measured."}, "notes": ["The onsets share the error of HSE06's gap. In our tests on 19 crystals other than halides to which it gave over 6 eV, HSE06 missed the measured gap, mostly an edge of absorption, by 0.65 eV on average, and was usually too narrow.", "The remaining notes are on the crystal's structure and ground state.", "The gap in r²SCAN is typically 20 to 30% too narrow, by our tests."], "values": {"refractive_index_at_long_wavelengths": 1.62, "electronic_permittivity": 2.61, "refractive_index_at_589_nm": 1.63, "refractive_index_at_589_nm_by_polarisation": {"along b": 1.59, "at 32° from a": 1.63, "at 47° from c": 1.66}, "birefringence_at_long_wavelengths": 0.061, "birefringence_at_589_nm": 0.063, "abbe_number": 80, "onset_of_direct_absorption_at_1_per_μm_eV": 7.5, "onset_above_band_gap_eV": 0.25, "onset_of_direct_absorption_at_10_per_μm_eV": 8.8, "direct_absorption_at_589_nm_per_μm": 0, "efficiency_of_an_ideal_solar_cell_0.5_μm_thick_by_direct_absorption_percent": 0.0}, "measured": ["Measured: refractive index 1.639 (suanite, at 589 nm, biaxial crystal)."], "structure": {"cell": {"a": 9.19, "b": 3.112, "c": 12.324, "beta": 104.39}, "sites": [["Mg", "4e", 0.1026, 0.2138, 0.1863], ["Mg", "4e", 0.3546, 0.707, 0.1049], ["B", "4e", 0.1693, 0.1531, 0.4396], ["B", "4e", 0.3569, 0.7254, 0.8407], ["O", "4e", 0.0538, 0.213, 0.3478], ["O", "4e", 0.1801, 0.2218, 0.0465], ["O", "4e", 0.2584, 0.7242, 0.2384], ["O", "4e", 0.3004, 0.5744, 0.9307], ["O", "4e", 0.4952, 0.198, 0.1374]], "relaxed_in": "r²SCAN", "starting_structure": "a measured one from the Crystallography Open Database"}, "ground_state": {"method": "r²SCAN", "program": "dft", "energy_above_hull_meV_per_atom": 0, "magnetic_order": "none"}, "notes_on_the_results": {"notes": ["Every transition is moved up by 1.14 eV, which makes the least direct gap 7.30 eV, as in HSE06. The band gap in HSE06 is 7.25 eV, and without phonons nothing is absorbed between the two.", "The transition across r²SCAN's least direct gap, at Γ, is allowed: its Kane energy 2|p|²/m is 1.03 eV, as a mean over polarisations.", "Some polarisation reaches 1 per μm at 7.32 eV, and at 7.94 eV all of them do, a spread of 0.62 eV. The first polarisation lies at 6° from c and the last along b, 90° apart.", "Up to 14 eV, the mean ε₂, smoothed, has peaks of 3.3 at 10.1 eV and 2.8 at 12.1 eV."]}, "run_times": {"this_property": ["HSE06 single point with band energies (36 atoms, 18 k-points, bands at 8 k-points): 54 s on 16 vCPUs (AMD EPYC).", "r²SCAN single point with independent-particle optics, 2 runs (36 atoms, 56 k-points): 11 s (1 k-point for the optics, 62 empty bands) and 3.1 min (90 empty bands) on 16 vCPUs (AMD EPYC).", "Together these used 67 vCPU-minutes."]}}